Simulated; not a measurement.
{"formula": "NiSiF6", "space_group": "R-3", "property": "band gap", "method": {"name": "HSE06, without phonons or spin–orbit coupling", "program": "dft", "known_error": "In our tests on 44 magnetic insulators of 3d metals, HSE06 missed the measured gap, mostly an edge of absorption, by 0.7 eV on average, and was usually too wide."}, "notes": ["Excitations within a partly filled d shell can absorb light far below this gap.", "Coordinates of k are in the reciprocal axes of the conventional cell.", "The remaining notes are on the crystal's structure and ground state.", "r²SCAN+U can choose the wrong magnetic order, or give one to a crystal that really has none."], "caution": "The crystal's structure or ground state is in some doubt; see the notes after the results.", "structure": {"cell": {"a": 4.828, "c": 12.817}, "sites": [["Ni", "3a", 0, 0, 0], ["Si", "3b", 0, 0, 0.5], ["F", "18f", 0.0329, 0.397, 0.2428]], "relaxed_in": "r²SCAN+U (U = 2.4 eV on Ni)", "starting_structure": "a calculated one from the Alexandria database"}, "values": {"band_gap_eV": 6.39, "gap_type": "direct", "valence_top_at": "zone-boundary point k = (0, 0.5, 1)", "conduction_bottom_at": "zone-boundary point k = (0, 0.5, 1)", "least_direct_gap_eV": 6.39, "sizes_of_the_largest_moments_within_atomic_spheres_μB": {"Ni": 1.79}}, "ground_state": {"method": "r²SCAN+U", "program": "dft", "energy_above_hull_meV_per_atom": 0, "band_gap_eV": 5.24, "magnetic_order": "ferromagnetic", "kind_of_order_is_decided_in_this_method": false}, "notes_on_the_results": {"notes": ["Both edges belong to the minority spin.", "The remaining notes are on the crystal's structure and ground state.", "The magnetic order is undecided, since the lowest states are too close to rank with confidence.", "The gap depends on the order: in r²SCAN+U and on the same k-points, another state, with opposed spins and no net moment, has a gap that is 0.18 eV wider."]}, "run_times": {"this_property": ["HSE06 single point (8 atoms, 4×4×4 k-mesh, spin-polarised): 13 s on 16 vCPUs (AMD EPYC)."]}}